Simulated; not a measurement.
{"formula": "Ca7Sn2GeN2", "space_group": "Cmmm", "property": "orbital make-up of the electronic states", "method": {"name": "r²SCAN, with Löwdin's projections of the states", "program": "our DFT code", "known_error": "In our tests on 61 crystals, our DFT code and VASP agreed within 0.05 eV on a centre and 1 point on a share nine times in ten, but another choice of orbitals often changes a share by 10 to 60% of itself, and typically moves a centre by 0.1 eV, or by 0.3 for an early metal's d and 0.7 for a metal's p."}, "notes": ["Our DFT code projects the states on free atoms' orbitals, made orthogonal by Löwdin's method, and our own script averages over energy, so counts and shares are approximate.", "A shell's centre is the mean energy of the middle 80% of its filled states, over all its element's atoms, and its marks are the means around their 10% and 90% points. Its count includes its share of the bonds, so a formally empty shell has one too.", "What a shell has below the lowest energy that is counted, as in the 2s bands of N, O and F, is left out, so its count can be short.", "Energies are from the Fermi level, and states are counted down to −12 eV, or −17 for Sn 5s and Ge 4s. A shell may have gaps between its marks, so its centre is a mean and needn't be a level. Weight in a distant band can pull a mark far out, and the centre too.", "Densities of states are of both spins, and are converged to about 5%, except beside narrow peaks and in dips. Those at the Fermi level are averaged over about 0.1 eV, so beside a steep edge they take in its tail.", "The rest of the states lies in shells that aren't named, such as most elements' outer s, or in no orbital, as between the atoms. Most metals' empty p shells aren't projected on, so their neighbours' counts and shares take in part of that weight.", "The empty d shell of Ca is projected on for the shares, and not for the counts.", "The d shell of Ca is wide enough to take in part of the neighbours' states, so its weight at the Fermi level can be too high.", "These states are calculated without spin–orbit coupling, which would split Sn 5p."], "structure": {"cell": {"a": 4.789, "b": 23.941, "c": 4.895}, "sites": [["Ca", "2a", 0, 0, 0], ["Ca", "4i", 0, 0.1967, 0], ["Ca", "4i", 0, 0.4052, 0], ["Ca", "4j", 0, 0.091, 0.5], ["Sn", "4j", 0, 0.2917, 0.5], ["Ge", "2c", 0.5, 0, 0.5], ["N", "4i", 0, 0.1018, 0]], "relaxed_in": "r²SCAN", "starting_structure": "a calculated one from the Open Quantum Materials Database"}, "values": {"filled_shells": {"Sn 5s": {"electrons_per_atom": 1.6, "centre_eV": -7.65, "lower_mark_eV": -9.2, "upper_mark_eV": -4.8}, "Sn 5p": {"electrons_per_atom": 3.6, "centre_eV": -2.4, "lower_mark_eV": -4.7, "upper_mark_eV": -1.1}, "Ge 4s": {"electrons_per_atom": 1.7, "centre_eV": -7.61, "lower_mark_eV": -7.8, "upper_mark_eV": -6.8}, "Ge 4p": {"electrons_per_atom": 4.4, "centre_eV": -1.28, "lower_mark_eV": -2.5, "upper_mark_eV": -0.7}, "N 2p": {"electrons_per_atom": 4.9, "centre_eV": -2.33, "lower_mark_eV": -3.2, "upper_mark_eV": -1.6}}, "states_at_the_fermi_level_per_eV_per_atom": 0.079, "mean_states_per_eV_per_atom_in_ranges_from_the_fermi_level": {"−1.5 to 0 eV": 0.34, "−0.3 to 0 eV": 0.054, "0 to 0.3 eV": 0.21, "0 to 1.5 eV": 0.27}, "shares_at_the_fermi_level_percent": {"Sn 5p": 40, "Ca 3d": 32, "Sn 5s": 8, "N 2p": 4, "Ge 4p": 3, "the rest": 12}, "states_at_the_fermi_level_per_eV_per_atom_of_its_element": {"Ca 3d": 0.043, "Sn 5s": 0.04, "Sn 5p": 0.19, "Ge 4s": 0.005, "Ge 4p": 0.032, "N 2p": 0.02}}, "ground_state": {"method": "r²SCAN", "program": "our DFT code", "energy_above_hull_meV_per_atom": 0, "magnetic_order": "none"}, "notes_on_the_results": {"notes": ["Within 1.5 eV of the Fermi level the density of states, per eV and atom and averaged over about 0.1 eV, is highest (0.76) at −1.15 eV. Within 1.5 eV of the Fermi level it is lowest (0.053) at −0.15 eV."]}, "run_times": {"this_property": ["Our DFT code, r²SCAN single point with density of states, 2 runs (12 atoms, 448 k-points, 14×14×14 k-mesh for the density of states): 54 to 57 s each on 16 vCPUs (AMD EPYC).", "Of these, the runs added for the analysis of the shells (methods run: r²SCAN) used 14 vCPU-minutes.", "Of these, the runs added for the analysis of the Fermi level (methods run: r²SCAN) used 15 vCPU-minutes.", "A calculation may also rest on runs that weren't added for it."]}}